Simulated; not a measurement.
{"formula": "Cu2F3", "space_group": "Imm2", "property": "magnetic ground state among collinear orders", "method": {"name": "r²SCAN", "program": "dft", "known_error": "On oxides and halides that come out as metals without a U in our tests, it told rightly whether a magnet has a net moment or is an antiferromagnet in 25 of 44, and gave moments to 32 of 38 that have no magnetic order. Its competing phases and elements may have used one too. Put on one zero, their energies agreed within 0.13 meV per atom in nine of ten, but about one magnetic run in fifty ended in another state."}, "notes": ["The moments are spins alone, and a site's is that within a sphere whose radius is about 0.4 of its atom's shortest bond.", "A label such as F1 counts that element's sites, in the structure's order.", "Without a U, r²SCAN can turn an insulating oxide or halide with moments into a metal.", "r²SCAN can give a metal moments that are too large, or that the real one lacks, and can choose the wrong order."], "caution": "Some of these results are doubtful; see the notes after them.", "values": {"magnetic_order": "ferromagnetic", "kind_of_order_is_decided_in_this_method": true, "net_moment_μB_per_formula_unit": 1.0, "magnetisation_T": 0.19, "site_moments_μB": {"Cu": 0.42, "F1": 0.05, "F2": 0.06}, "spin_polarisation_at_fermi_level_percent": -100, "whole_band_gap_of_the_insulating_spin_eV": 1.93, "list_of_orders": [{"order": "parallel spins", "energy_meV_per_magnetic_atom": 0}, {"order": "spins opposed in all of the Cu–Cu pairs at 2.94 Å, none at 3.16 Å, none at 4.03 Å, all at 4.35 Å and all at 6.63 Å", "energy_meV_per_magnetic_atom": 5.4}, {"order": "spins opposed in all of the Cu–Cu pairs at 2.94 Å, half at 3.16 Å, none at 4.03 Å, none at 4.35 Å and none at 6.63 Å", "energy_meV_per_magnetic_atom": 5.8}, {"order": "spins opposed in none of the Cu–Cu pairs at 2.94 Å, all at 3.16 Å, none at 4.03 Å, none at 4.35 Å and none at 6.63 Å", "energy_meV_per_magnetic_atom": 9.0}, {"order": "spins opposed in none of the Cu–Cu pairs at 2.94 Å, half at 3.16 Å, all at 4.03 Å, all at 4.35 Å and none at 6.63 Å", "energy_meV_per_magnetic_atom": 57}]}, "structure": {"cell": {"a": 4.03, "b": 9.568, "c": 3.202}, "sites": [["Cu", "4d", 0, 0.1538, 0], ["F", "2a", 0, 0, 0.4068], ["F", "4d", 0, 0.3091, 0.5829]], "relaxed_in": "r²SCAN", "starting_structure": "a calculated one from the Open Quantum Materials Database"}, "ground_state": {"method": "r²SCAN", "program": "dft", "energy_above_hull_meV_per_atom": 134}, "notes_on_the_results": {"notes": ["By their coarse meshes of k-points, the list's energies can be several meV off.", "The polarisation is averaged over about 0.1 eV, and is negative since it favours the minority spin.", "Another structure of this formula, one built by analogy with a form of Ag₂F₃, in space group C2/c, lies 21 meV per atom below the crystal.", "The pairs that F bridges at over 140° are Cu–F–Cu at 4.03 Å (155°) and 4.35 Å (169°).", "This is the lowest state found from 12 collinear starts. The list's distances and energies, per Cu, are from rougher runs with fewer k-points, on the structure relaxed from parallel spins. With the two compared states relaxed and with the full k-points, the best other state lies 5.6 meV per Cu higher. The list leaves out further states, from +9.4 up.", "It is a half-metal, with its gap in the majority spin."]}}